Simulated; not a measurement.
{"formula": "BeGa2S4", "space_group": "I-4", "property": "refractive index and optical absorption", "method": {"name": "r²SCAN by independent particles, moved to HSE06's gap, without excitons, local fields, phonons or spin–orbit coupling", "program": "dft", "known_error": "In our tests on 54 crystals with direct gaps over 1.2 eV, it missed the refractive index measured below the gap by 3% on average, while Abbe numbers were about a quarter too high, and absorption near the edge was often only half the measured."}, "notes": ["The onsets share the error of HSE06's gap. In our tests on 150 semiconductors to which it gave 1 to 4 eV, HSE06 missed the measured gap by 0.3 eV on average, and was up to about 1 eV too narrow in ionic ones.", "The remaining notes are on the crystal's structure and ground state.", "The gap in r²SCAN is typically 20 to 30% too narrow, by our tests."], "values": {"refractive_index_at_long_wavelengths": 2.34, "electronic_permittivity": 5.47, "refractive_index_at_589_nm": 2.43, "birefringence_at_long_wavelengths": 0.006, "birefringence_at_589_nm": 0.006, "abbe_number": 21, "onset_of_direct_absorption_at_1_per_μm_eV": 3.92, "onset_above_band_gap_eV": 0.04, "onset_of_direct_absorption_at_10_per_μm_eV": 4.5, "direct_absorption_at_589_nm_per_μm": 0, "efficiency_of_an_ideal_solar_cell_0.5_μm_thick_by_direct_absorption_percent": 0.1}, "structure": {"cell": {"a": 5.099, "c": 10.336}, "sites": [["Be", "2a", 0, 0, 0], ["Ga", "2b", 0, 0, 0.5], ["Ga", "2c", 0, 0.5, 0.25], ["S", "8g", 0.2279, 0.2452, 0.8764]], "relaxed_in": "r²SCAN", "starting_structure": "a guess, made by putting other elements into another crystal's structure, and relaxing or resizing it with learned potentials"}, "ground_state": {"method": "r²SCAN", "program": "dft", "energy_above_hull_meV_per_atom": 6, "magnetic_order": "none"}, "notes_on_the_results": {"notes": ["Every transition is moved up by 0.62 eV, which makes the least direct gap 3.88 eV, as in HSE06. That is also its band gap.", "The transition across r²SCAN's least direct gap, at Γ, is allowed: its Kane energy 2|p|²/m is 4.20 eV, as a mean over polarisations (6.3 across c and 0.00 along c). That is summed over the 2 transitions within about 0.03 eV of the lowest. Another strong transition lies only 0.11 eV higher, and isn't counted.", "Some polarisation reaches 1 per μm at 3.90 eV, and at 4.00 eV all of them do, a spread of 0.10 eV. By axis, it is first reached at 3.90 eV across c and 4.00 eV along c.", "Up to 11 eV, the mean ε₂, smoothed by 0.1 eV, has peaks of 10 at 6.2 eV and 11 at 7.5 eV.", "The remaining notes are on the crystal's structure and ground state.", "The crystal lies 6 meV per atom above another structure of this formula, one from OQMD in space group I-42m."]}, "run_times": {"this_property": ["HSE06 single point with band energies (7 atoms, 4×4×4 k-mesh, bands at 1 k-point): 16 s on 16 vCPUs (Intel Xeon).", "r²SCAN single point with independent-particle optics (7 atoms, 128 k-points, 53 bands, k·p interpolation between the k-points): 26 s on 4 vCPUs (Intel Xeon).", "r²SCAN single point with independent-particle optics (7 atoms, 128 k-points, 1 k-point for the optics, 14 empty bands): 13 s on 4 vCPUs (Intel Xeon).", "Together these used 6.9 vCPU-minutes."]}}